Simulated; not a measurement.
{"formula": "LuV6Sn6", "space_group": "P6/mmm", "property": "phonon spectrum", "method": {"name": "harmonic phonons by finite displacements in r²SCAN", "program": "Our DFT code for the forces and phonopy 4.13 for the interpolation, with our own scripts for the force constants and sums", "known_error": "In our tests of r²SCAN, 11 of 136 crystals with a measured structure had an imaginary mode, and in 7 crystals whose lowest mode was at 20i to 73i cm⁻¹, VASP's lay within 9 cm⁻¹ of it."}, "notes": ["The force constants are from frozen waves at 4 distinct wavevectors, on a superlattice that is at least 10 Å across. The softest waves were calculated again with more k-points.", "The electrons are smeared by 0.15 eV, which weakens any anomaly that comes from the Fermi surface.", "The zone's boundary is listed only where a wave doubles the cell.", "In a metal an imaginary mode can depend on the functional: in our test on a compound without moments, one of about 70i cm⁻¹ in r²SCAN was a real 75 in PBEsol.", "The k-points can move a metal's low modes far: in our tests a denser mesh raised one by half in one metal, and made a large imaginary one real in another.", "The dispersion's lines are in the reciprocal axes of the conventional cell, and run from Γ up to the wave that doubles the primitive cell. A point with * is interpolated, which is least sure for the lowest branches, and can make a real mode imaginary.", "A negative frequency is an imaginary one.", "The values leave out spin–orbit coupling."], "caution": "Some of these results are doubtful; see the notes after them.", "structure": {"cell": {"a": 5.455, "c": 9.202}, "sites": [["Lu", "1a", 0, 0, 0], ["V", "6i", 0.5, 0, 0.248], ["Sn", "2c", "1/3", "2/3", 0], ["Sn", "2d", "1/3", "2/3", 0.5], ["Sn", "2e", 0, 0, 0.3267]], "relaxed_in": "r²SCAN", "starting_structure": "a calculated one from the Open Quantum Materials Database"}, "values": {"has_imaginary_modes": true, "most_imaginary_frequency_cm-1": -17, "most_imaginary_at": "L", "highest_frequency_cm-1": 319, "optical_frequencies_at_gamma_cm-1": [73, 73, 79, 91, 91, 102, 106, 106, 116, 131, 131, 143, 143, 153, 153, 156, 167, 176, 179, 181, 181, 188, 188, 238, 238, 240, 242, 242, 244, 265, 265, 270, 282, 283, 319, 319], "frequencies_at_zone_boundary_cm-1": {"L": [-17, 83, 85, 97, 98, 108, 113, 116, 116, 120, 123, 128, 134, 141, 146, 148, 153, 154, 155, 158, 166, 192, 192, 208, 209, 223, 227, 234, 235, 244, 244, 265, 270, 273, 276, 279, 280, 294, 298], "A": [-5, 49, 49, 52, 52, 91, 91, 106, 106, 108, 114, 123, 128, 134, 134, 138, 143, 143, 148, 148, 155, 183, 183, 186, 186, 219, 219, 239, 239, 240, 240, 262, 263, 280, 286, 293, 293, 302, 302], "M": [58, 80, 85, 99, 101, 105, 109, 111, 114, 118, 126, 127, 134, 140, 143, 146, 146, 150, 154, 155, 169, 188, 196, 200, 213, 226, 228, 239, 243, 246, 251, 259, 264, 266, 268, 270, 274, 283, 317]}, "dispersion_cm-1": {"(ζ, 0, 0)": {"ζ = 0": [0, 0, 0, 73, 73, 79, 91, 91, 102, 106, 106, 116, 131, 131, 143, 143, 153, 153, 156, 167, 176, 179, 181, 181, 188, 188, 238, 238, 240, 242, 242, 244, 265, 265, 270, 282, 283, 319, 319], "ζ = 1/4*": [49, 54, 81, 82, 85, 92, 104, 107, 111, 114, 116, 124, 126, 126, 132, 136, 155, 156, 158, 163, 168, 185, 191, 193, 205, 217, 227, 233, 242, 246, 247, 251, 260, 266, 272, 273, 274, 305, 318], "ζ = 1/2": [58, 80, 85, 99, 101, 105, 109, 111, 114, 118, 126, 127, 134, 140, 143, 146, 146, 150, 154, 155, 169, 188, 196, 200, 213, 226, 228, 239, 243, 246, 251, 259, 264, 266, 268, 270, 274, 283, 317]}, "(ζ, ζ, 0)": {"ζ = 0": [0, 0, 0, 73, 73, 79, 91, 91, 102, 106, 106, 116, 131, 131, 143, 143, 153, 153, 156, 167, 176, 179, 181, 181, 188, 188, 238, 238, 240, 242, 242, 244, 265, 265, 270, 282, 283, 319, 319], "ζ = 1/3*": [59, 82, 88, 88, 100, 111, 111, 113, 124, 124, 135, 135, 137, 137, 137, 142, 142, 150, 150, 154, 158, 201, 209, 223, 223, 236, 237, 237, 239, 247, 247, 249, 249, 257, 271, 271, 273, 273, 314], "ζ = 1/2": [58, 80, 85, 99, 101, 105, 109, 111, 114, 118, 126, 127, 134, 140, 143, 146, 146, 150, 154, 155, 169, 188, 196, 200, 213, 226, 228, 239, 243, 246, 251, 259, 264, 266, 268, 270, 274, 283, 317]}, "(0, 0, ζ)": {"ζ = 0": [0, 0, 0, 73, 73, 79, 91, 91, 102, 106, 106, 116, 131, 131, 143, 143, 153, 153, 156, 167, 176, 179, 181, 181, 188, 188, 238, 238, 240, 242, 242, 244, 265, 265, 270, 282, 283, 319, 319], "ζ = 1/4*": [27, 27, 36, 67, 67, 72, 91, 91, 106, 106, 109, 123, 132, 132, 143, 143, 148, 150, 150, 156, 159, 182, 182, 187, 187, 198, 234, 238, 238, 241, 241, 252, 269, 276, 276, 281, 285, 314, 314], "ζ = 1/2": [-5, 49, 49, 52, 52, 91, 91, 106, 106, 108, 114, 123, 128, 134, 134, 138, 143, 143, 148, 148, 155, 183, 183, 186, 186, 219, 219, 239, 239, 240, 240, 262, 263, 280, 286, 293, 293, 302, 302]}}, "density_of_states": {"bin_width_cm-1": 20, "percent_of_modes": [0, 1, 2, 3, 7, 11, 13, 13, 3, 6, 5, 9, 8, 12, 4, 3], "percent_imaginary": 0.5}, "mean_frequency_cm-1": null, "zero_point_energy_meV_per_atom": null, "vibrational_entropy_J_per_K_mol_atoms": null, "isochoric_heat_capacity_J_per_K_mol_atoms": null}, "ground_state": {"method": "r²SCAN", "program": "our DFT code", "energy_above_hull_meV_per_atom": 0, "magnetic_order": "none"}, "notes_on_the_results": {"notes": ["There are imaginary modes at 2 of the 4 wavevectors that were calculated. The lowest calculated mode is 17i cm⁻¹ at L. It has 53% of its kinetic energy on Sn and 47% on Lu, and moves the atoms mostly along c. So the crystal, as calculated, would probably distort at 0 K, unless zero-point motion prevents it. Heat can make such a structure stable, which harmonic phonons can't show.", "The sums over the modes don't count as values, since they need every mode to be real. With every imaginary mode, which is 0.5% of all, taken as a real one of the same size, the sums over the zone give a mean frequency of 177 cm⁻¹, a zero-point energy of 33.0 meV per atom, and at 298 K an entropy of 32.3 and a heat capacity of 23.3 J/(K·mol of atoms)."]}, "run_times": {"this_property": ["Our DFT code, r²SCAN single point (13 atoms, 600 k-points): 69 s on 4 vCPUs (Intel Xeon).", "Our DFT code, r²SCAN single point, 42 runs: from 13 s (13 atoms, 1,536 k-points) to 12 min (26 atoms, 768 k-points) on 16 vCPUs, summing to 2.8 h.", "phonopy, phonon spectrum and thermal properties from given force constants (13 atoms): 3 s on 4 vCPUs (Intel Xeon).", "phonopy, phonon density of states from given force constants (13 atoms): 1 s on 4 vCPUs (Intel Xeon).", "phonopy, phonon dispersion from given force constants (13 atoms): 2 s on 4 vCPUs (Intel Xeon).", "Together these used 45 vCPU-hours."]}}